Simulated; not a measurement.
{"formula": "Rb2LiFeF6", "space_group": "Fm-3m", "property": "electronic permittivity and Born charges", "method": {"name": "HSE06 perturbation theory, with the ions held, on the structure from r²SCAN+U (U = 2.5 eV on Fe), in its magnetic order and averaged over that order's domains", "program": "dft", "known_error": "In our tests of HSE06 on 15 magnetic insulators, beside four in which it gave no value or didn't finish, the electronic permittivity was typically 6% from the measured one, and no crystal's mean error was much over 10%, except in two compounds of Eu, whose values were 20 and 51% too high."}, "notes": ["The indices and the reflectance, at normal incidence, hold well below the gap and above the vibrations, and the polarisability is by Clausius and Mossotti's relation.", "Tensors have x along a and y in the plane of a and b, and a Born tensor is that of the atom at its site's listed position, with a row for each direction of the field.", "The structure's stability wasn't tested in HSE06.", "The remaining notes are on the crystal's structure and ground state.", "In our tests on five chlorides and bromides, the gap in r²SCAN with a U was up to 1.5 eV too narrow. We have tested no fluoride, whose gap may be several eV too narrow.", "r²SCAN+U can choose the wrong magnetic order, or give one to a crystal that really has none."], "structure": {"cell": {"a": 8.202}, "sites": [["Rb", "8c", 0.25, 0.25, 0.25], ["Li", "4a", 0, 0, 0], ["Fe", "4b", 0.5, 0.5, 0.5], ["F", "24e", 0.2614, 0, 0]], "relaxed_in": "r²SCAN+U (U = 2.5 eV on Fe)", "starting_structure": "a calculated one from the Materials Cloud three-dimensional crystals database, as copied in the data set Massive Atomic Diversity"}, "values": {"electronic_permittivity": 2.26, "refractive_index": 1.5, "principal_refractive_indices": [1.504, 1.504, 1.504], "birefringence": 0.0, "reflectance_below_the_gap": 0.04, "electronic_polarisability_Å3_per_formula_unit": 9.74, "electronic_permittivity_tensor": [[2.26, 0, 0], [0, 2.26, 0], [0, 0, 2.26]], "born_charges_e": [{"site": "Rb", "mean": 1.25}, {"site": "Li", "mean": 1.31}, {"site": "Fe", "mean": 3.17}, {"site": "F", "mean": -1.16, "tensor": [[-1.61, 0, 0], [0, -0.94, 0], [0, 0, -0.94]]}]}, "ground_state": {"method": "r²SCAN+U", "program": "dft", "energy_above_hull_meV_per_atom": 0, "magnetic_order": "antiferromagnetic"}, "run_times": {"this_property": ["HSE06 single point (20 atoms, 8 k-points, spin-polarised): 8 s on 16 vCPUs (Intel Xeon).", "HSE06 DFPT permittivity and Born charges with their ground state (20 atoms, 8 k-points, further k-points of its own for the field's response, spin-polarised): 84 s on 16 vCPUs (Intel Xeon).", "Together these used 25 vCPU-minutes."]}}